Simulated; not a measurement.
{"formula": "Ir3Te4S2", "space_group": "C2/m", "property": "orbital make-up of the electronic states", "method": {"name": "r²SCAN, with Löwdin's projections of the states", "program": "our DFT code", "known_error": "In our tests on 61 crystals, our DFT code and VASP agreed within 0.05 eV on a centre and 1 point on a share nine times in ten, but another choice of orbitals often changes a share by 10 to 60% of itself, and typically moves a centre by 0.1 eV, or by 0.3 for an early metal's d and 0.7 for a metal's p."}, "notes": ["Our DFT code projects the states on free atoms' orbitals, made orthogonal by Löwdin's method, and our own script averages over energy, so counts and shares are approximate.", "A shell's centre is the mean energy of the middle 80% of its filled states, over all its element's atoms, and its marks are the means around their 10% and 90% points. Its count includes its share of the bonds, so a formally empty shell has one too.", "Energies are from the Fermi level, and states are counted down to −12 eV, or −17 for Te 5s, Te 5p and S 3p. A shell may have gaps between its marks, so its centre is a mean and needn't be a level. Weight in a distant band can pull a mark far out, and the centre too.", "Densities of states are of both spins, and are converged to about 5%, except beside narrow peaks and in dips. Those at the Fermi level are averaged over about 0.1 eV, so beside a steep edge they take in its tail.", "The rest of the states lies in shells that aren't named, such as most elements' outer s, or in no orbital, as between the atoms. Most metals' empty p shells aren't projected on, so their neighbours' counts and shares take in part of that weight.", "These states are calculated without spin–orbit coupling, which would split Ir 5d and Te 5p."], "values": {"filled_shells": {"Ir 5d": {"electrons_per_atom": 7.9, "centre_eV": -3.32, "lower_mark_eV": -5.9, "upper_mark_eV": -1.4}, "Te 5s": {"electrons_per_atom": 1.8, "centre_eV": -12.34, "lower_mark_eV": -13.9, "upper_mark_eV": -7.6}, "Te 5p": {"electrons_per_atom": 3.9, "centre_eV": -4.33, "lower_mark_eV": -7.1, "upper_mark_eV": -1.4}, "S 3p": {"electrons_per_atom": 4.5, "centre_eV": -4.05, "lower_mark_eV": -6.7, "upper_mark_eV": -1.0}}, "states_at_the_fermi_level_per_eV_per_atom": 0.17, "mean_states_per_eV_per_atom_in_ranges_from_the_fermi_level": {"−1.5 to 0 eV": 0.47, "−0.3 to 0 eV": 0.15, "0 to 0.3 eV": 0.25, "0 to 1.5 eV": 0.38}, "shares_at_the_fermi_level_percent": {"Ir 5d": 38, "S 3p": 27, "Te 5p": 26, "Te 5s": 4, "the rest": 5}, "states_at_the_fermi_level_per_eV_per_atom_of_its_element": {"Ir 5d": 0.19, "Te 5s": 0.016, "Te 5p": 0.097, "S 3p": 0.2}}, "structure": {"cell": {"a": 19.275, "b": 3.889, "c": 5.212, "beta": 94.52}, "sites": [["Ir", "2a", 0, 0, 0], ["Ir", "4i", 0.3421, 0, 0.5228], ["Te", "4i", 0.2213, 0, 0.7425], ["Te", "4i", 0.4535, 0, 0.2771], ["S", "4i", 0.1163, 0, 0.2195]], "relaxed_in": "r²SCAN", "starting_structure": "a calculated one from the Open Quantum Materials Database"}, "ground_state": {"method": "r²SCAN", "program": "our DFT code", "energy_above_hull_meV_per_atom": 38, "magnetic_order": "none"}, "notes_on_the_results": {"notes": ["Within 1.5 eV of the Fermi level the density of states, per eV and atom and averaged over about 0.1 eV, is highest (0.87) at the lower end of that range. Within 1.5 eV of the Fermi level it is lowest (0.11) at +0.50 eV."]}, "run_times": {"this_property": ["Our DFT code, r²SCAN single point with density of states (9 atoms, 567 k-points, 3,757-point k-mesh for the density of states): 67 s on 16 vCPUs (AMD EPYC)."]}}